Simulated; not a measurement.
{"formula": "Ba3Pd9Sn2", "space_group": "Immm", "property": "plasma frequency and Fermi velocity", "method": {"name": "r²SCAN", "program": "The DFT code and BoltzTraP2 26.3.1", "known_error": "In our tests on 28 metals, its plasma frequencies missed the measured ones by 13% in the median and were mostly too high, most of all in the magnets Fe and FeSn, at 1.7 and 2.6 times the measured."}, "notes": ["BoltzTraP2 interpolated the bands from 2106 irreducible k-points. The sums over the Fermi surface are at 300 K, without spin–orbit coupling. The plasma frequency is Drude's, unscreened. All electrons are taken to have one mean free path λ, which isn't calculated. Correlations that make electrons heavier are left out."], "structure": {"cell": {"a": 4.455, "b": 10.621, "c": 13.687}, "sites": [["Ba", "2a", 0, 0, 0], ["Ba", "4i", 0, 0, 0.2934], ["Pd", "2d", 0.5, 0, 0.5], ["Pd", "8l", 0, 0.2738, 0.1047], ["Pd", "8l", 0, 0.296, 0.3021], ["Sn", "4h", 0, 0.2024, 0.5]], "relaxed_in": "r²SCAN", "starting_structure": "a calculated one from the Alexandria database"}, "values": {"plasma_frequency_eV": 2.94, "rms_fermi_velocity_1e5_m_per_s": 4.97, "resistivity_times_mean_free_path_1e-16_ohm_m2": 30.7, "lowest_plasma_frequency_eV": 1.39, "highest_plasma_frequency_eV": 3.88, "resistivity_times_mean_free_path_along_best_axis_1e-16_ohm_m2": 19.3, "resistivity_times_mean_free_path_along_worst_axis_1e-16_ohm_m2": 102}, "ground_state": {"method": "r²SCAN", "program": "dft", "energy_above_hull_meV_per_atom": 86, "magnetic_order": "none"}, "notes_on_the_results": {"notes": ["The plasma frequency is 3.88 eV along a, 2.99 along c and 1.39 along b, with a root mean square of 2.94. On their own k-mesh, these sums have 0.31 states per eV and atom at the Fermi level.", "The resistivity times λ is 19.3 × 10⁻¹⁶ Ω m² along a, 27.6 along c and 102 along b, with a harmonic mean of 30.7."]}, "run_times": {"this_property": ["r²SCAN single point with band energies, 12 runs (14 atoms, 135 k-points): from 11 s (bands at 120 k-points) to 84 s (bands at 320 k-points) on 16 vCPUs, summing to 9.6 min.", "BoltzTraP2, band interpolation and Boltzmann transport, 5 runs (14 atoms, 7 bands): from 3 s (54 irreducible k-points) to 35 s (2,106 irreducible k-points) on 4 vCPUs (AMD EPYC), summing to 51 s.", "Together these used 2.6 vCPU-hours."]}}